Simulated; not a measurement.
{"formula": "K3AuSn4", "space_group": "Pmmn", "property": "phonon spectrum", "method": {"name": "harmonic phonons by finite displacements in r²SCAN", "program": "The DFT code for the forces and phonopy 4.13 for the interpolation, with our own scripts for the force constants and sums", "known_error": "In our tests of r²SCAN on insulators without moments, the highest optical frequency at Γ, without any longitudinal shift, was typically 1.3% from the measured one (91 crystals) and the entropy at 298 K 1.2% (62), with nine in ten within about 6 and 4%, but one soft polar mode was 30% too low."}, "notes": ["The force constants are from frozen waves at 8 distinct wavevectors, on a superlattice that is at least 13 Å across.", "The LO–TO splitting is from Born charges and ε∞ found by perturbation theory with r²SCAN.", "The sums over the modes are given whether or not the crystal survives to each temperature, and leave out anharmonicity and thermal expansion.", "An instability between the calculated wavevectors could be missed, as could a weak one to a uniform strain.", "The Debye temperature is that of a Debye spectrum with the same mean frequency, and can lie far from the usual one, which rests on the sound waves.", "The dispersion's lines are in the reciprocal axes of the conventional cell, and run from Γ up to the wave that doubles the primitive cell. A point with * is interpolated, which is least sure for the lowest branches, and can make a real mode imaginary. At ζ = 0 the longitudinal modes have their shift for that direction.", "Wavevectors q are in the reciprocal axes of the conventional cell.", "The values leave out spin–orbit coupling.", "The remaining notes are on the crystal's structure and ground state.", "In an intermetallic compound, boride, carbide or silicide of a transition metal, the gap in r²SCAN can be too wide as well as too narrow."], "caution": "Some of these results are doubtful; see the notes after them.", "values": {"has_imaginary_modes": false, "highest_frequency_cm-1": 182, "optical_frequencies_at_gamma_cm-1": [22, 25, 32, 34, 35, 42, 43, 43, 46, 56, 58, 65, 65, 76, 81, 82, 82, 84, 84, 86, 88, 91, 92, 95, 98, 100, 100, 100, 106, 111, 116, 119, 124, 126, 133, 137, 140, 140, 143, 146, 146, 150, 151, 180, 182], "frequencies_at_zone_boundary_cm-1": {"q = (0, 1/2, 0)": [15, 15, 16, 16, 26, 26, 34, 34, 42, 42, 49, 49, 56, 56, 65, 65, 76, 76, 83, 83, 86, 86, 89, 89, 91, 91, 96, 96, 100, 100, 104, 104, 114, 114, 120, 120, 134, 134, 140, 140, 140, 140, 146, 146, 151, 151, 181, 181], "q = (1/2, 1/2, 0)": [19, 19, 22, 22, 34, 34, 39, 39, 45, 45, 46, 46, 54, 54, 71, 71, 77, 77, 83, 83, 88, 88, 90, 90, 94, 94, 95, 95, 100, 100, 102, 102, 114, 114, 124, 124, 127, 127, 141, 141, 144, 144, 145, 145, 151, 151, 182, 182], "q = (1/2, 0, 0)": [21, 21, 26, 26, 34, 34, 36, 36, 43, 43, 46, 46, 55, 55, 74, 74, 75, 75, 82, 82, 86, 86, 92, 92, 94, 94, 95, 95, 100, 100, 102, 102, 111, 111, 121, 121, 130, 130, 141, 141, 144, 144, 145, 145, 151, 151, 182, 182], "q = (0, 0, 1/2)": [22, 22, 24, 32, 34, 34, 36, 36, 39, 42, 49, 53, 65, 68, 69, 70, 72, 72, 80, 80, 84, 86, 93, 93, 94, 94, 94, 95, 96, 98, 98, 100, 110, 117, 119, 122, 122, 128, 132, 138, 140, 141, 142, 148, 153, 153, 179, 180], "q = (0, 1/2, 1/2)": [23, 23, 34, 34, 36, 36, 37, 37, 40, 40, 45, 45, 67, 67, 69, 69, 72, 72, 80, 80, 88, 88, 89, 89, 93, 93, 97, 97, 97, 97, 99, 99, 116, 116, 120, 120, 124, 124, 135, 135, 141, 141, 146, 146, 153, 153, 180, 180], "q = (1/2, 0, 1/2)": [28, 28, 30, 30, 34, 34, 40, 40, 45, 45, 49, 49, 66, 66, 70, 70, 74, 74, 74, 74, 89, 89, 90, 90, 93, 93, 96, 96, 99, 99, 104, 104, 111, 111, 120, 120, 128, 128, 134, 134, 141, 141, 145, 145, 152, 152, 180, 180], "q = (1/2, 1/2, 1/2)": [30, 30, 35, 35, 37, 37, 40, 40, 42, 42, 46, 46, 66, 66, 70, 70, 72, 72, 76, 76, 87, 87, 90, 90, 94, 94, 97, 97, 99, 99, 104, 104, 109, 109, 122, 122, 126, 126, 135, 135, 141, 141, 145, 145, 152, 152, 180, 180]}, "dispersion_cm-1": {"(ζ, 0, 0)": {"ζ = 0": [0, 0, 0, 22, 25, 32, 34, 35, 42, 43, 43, 46, 56, 58, 65, 66, 76, 81, 82, 83, 84, 84, 88, 91, 92, 94, 99, 99, 100, 100, 101, 106, 111, 116, 119, 124, 126, 133, 137, 140, 140, 143, 146, 146, 150, 151, 180, 182], "ζ = 1/4*": [12, 15, 22, 28, 30, 32, 32, 35, 43, 44, 44, 45, 54, 57, 68, 71, 76, 79, 81, 84, 84, 85, 89, 90, 93, 94, 98, 99, 100, 100, 101, 103, 112, 114, 117, 125, 129, 130, 138, 142, 142, 143, 145, 146, 150, 151, 181, 182], "ζ = 1/2": [21, 21, 26, 26, 34, 34, 36, 36, 43, 43, 46, 46, 55, 55, 74, 74, 75, 75, 82, 82, 86, 86, 92, 92, 94, 94, 95, 95, 100, 100, 102, 102, 111, 111, 121, 121, 130, 130, 141, 141, 144, 144, 145, 145, 151, 151, 182, 182]}, "(0, ζ, 0)": {"ζ = 0": [0, 0, 0, 22, 25, 32, 34, 35, 42, 43, 46, 52, 56, 58, 65, 65, 77, 81, 82, 83, 84, 84, 87, 88, 91, 92, 95, 99, 100, 101, 102, 106, 111, 116, 119, 124, 133, 135, 137, 140, 140, 143, 146, 147, 150, 151, 180, 182], "ζ = 1/4*": [8, 8, 14, 20, 23, 32, 33, 35, 42, 43, 47, 52, 56, 57, 65, 65, 76, 78, 83, 84, 84, 85, 88, 88, 90, 92, 95, 97, 100, 101, 102, 105, 112, 118, 118, 123, 134, 135, 138, 140, 140, 142, 146, 147, 151, 151, 181, 182], "ζ = 1/2": [15, 15, 16, 16, 26, 26, 34, 34, 42, 42, 49, 49, 56, 56, 65, 65, 76, 76, 83, 83, 86, 86, 89, 89, 91, 91, 96, 96, 100, 100, 104, 104, 114, 114, 120, 120, 134, 134, 140, 140, 140, 140, 146, 146, 151, 151, 181, 181]}, "(0, 0, ζ)": {"ζ = 0": [0, 0, 0, 22, 25, 32, 34, 35, 42, 43, 43, 46, 56, 58, 65, 65, 76, 82, 82, 83, 84, 84, 87, 88, 91, 92, 95, 99, 100, 101, 105, 106, 111, 116, 119, 124, 126, 133, 137, 140, 140, 143, 146, 146, 151, 151, 180, 182], "ζ = 1/4*": [14, 15, 24, 31, 33, 35, 38, 40, 41, 45, 45, 47, 52, 55, 65, 67, 76, 80, 81, 83, 83, 83, 84, 87, 94, 94, 97, 98, 99, 100, 100, 105, 112, 117, 119, 123, 124, 130, 133, 140, 140, 140, 144, 148, 152, 153, 180, 181], "ζ = 1/2": [22, 22, 24, 32, 34, 34, 36, 36, 39, 42, 49, 53, 65, 68, 69, 70, 72, 72, 80, 80, 84, 86, 93, 93, 94, 94, 94, 95, 96, 98, 98, 100, 110, 117, 119, 122, 122, 128, 132, 138, 140, 141, 142, 148, 153, 153, 179, 180]}}, "density_of_states": {"bin_width_cm-1": 10, "percent_of_modes": [0, 1, 5, 9, 9, 4, 4, 7, 10, 12, 6, 5, 7, 4, 9, 4, 0, 1, 4]}, "mean_frequency_cm-1": 91, "mean_frequency_by_element_cm-1": {"K": 89, "Au": 67, "Sn": 99}, "debye_temperature_of_the_mean_frequency_K": 174, "widest_gap_cm-1": 26, "branch_groups": [{"branches": 46, "range_cm-1": [0, 153], "kinetic_energy_percent": {"Sn": 48, "K": 39, "Au": 13}}, {"branches": 2, "range_cm-1": [179, 182], "kinetic_energy_percent": {"Sn": 98}}], "zero_point_energy_meV_per_atom": 16.9, "vibrational_free_energy_meV_per_atom": {"50 K": 15, "100 K": 5, "200 K": -28, "298 K": -74, "600 K": -258, "1000 K": -562}, "vibrational_entropy_J_per_K_mol_atoms": {"50 K": 11.1, "100 K": 23.8, "200 K": 39.6, "298 K": 49.3, "600 K": 66.5, "1000 K": 79.2}, "isochoric_heat_capacity_J_per_K_mol_atoms": {"50 K": 14.7, "100 K": 21.3, "200 K": 23.9, "298 K": 24.5, "600 K": 24.8, "1000 K": 24.9}, "isochoric_specific_heat_at_298_K_J_per_g_K": 0.248, "mean_on_site_force_constant_N_per_m": {"K": 20, "Au": 69, "Sn": 85}, "rms_displacement_along_one_axis_at_298_K_Å": {"K": 0.21, "Au": 0.155, "Sn": 0.157}, "rms_displacement_along_one_axis_at_0_K_Å": {"K": 0.076, "Au": 0.043, "Sn": 0.047}, "rms_displacement_by_axis_at_298_K_Å": {"K": {"a": 0.199, "b": 0.243, "c": 0.183}, "Au": {"a": 0.185, "b": 0.156, "c": 0.117}, "Sn": {"a": 0.175, "b": 0.165, "c": 0.129}}}, "structure": {"origin_choice": 2, "cell": {"a": 6.995, "b": 12.625, "c": 6.582}, "sites": [["K", "2a", 0.25, 0.25, 0.0616], ["K", "4e", 0.25, 0.005, 0.6698], ["Au", "2b", 0.25, 0.75, 0.8142], ["Sn", "4e", 0.25, 0.6268, 0.1665], ["Sn", "4f", 0.5257, 0.25, 0.5391]], "relaxed_in": "r²SCAN", "starting_structure": "a calculated one from the Materials Project"}, "ground_state": {"method": "r²SCAN", "program": "dft", "energy_above_hull_meV_per_atom": 0, "magnetic_order": "none"}, "notes_on_the_results": {"notes": ["Those differ slightly, which adds to the error of any difference between the runs, and can by itself fail a check.", "The optical frequencies at Γ are without the shift of the longitudinal modes, which takes none above the highest.", "The zone's boundary is listed only where a wave doubles the cell. The softest mode there has 58% of its kinetic energy on Sn, 31% on Au and 11% on K, and moves the atoms mostly along a."]}, "run_times": {"this_property": ["r²SCAN single point, 67 runs: from 18 s (16 atoms, 128 k-points) to 1.9 min (32 atoms, 64 k-points) on 16 vCPUs, summing to 73 min.", "r²SCAN DFPT permittivity and Born charges with their ground state (16 atoms, 64 k-points, 240-point k-mesh for the field's response in a reduced basis): 12 min on 16 vCPUs (AMD EPYC).", "r²SCAN DFPT permittivity and Born charges with their ground state (16 atoms, 280 k-points, further k-points of its own for the field's response): 9.1 min on 16 vCPUs (AMD EPYC).", "phonopy, phonon spectrum and thermal properties from given force constants (16 atoms): 2 s on 4 vCPUs (AMD EPYC).", "phonopy, phonon density of states from given force constants (16 atoms): 2 s on 4 vCPUs (AMD EPYC).", "phonopy, phonon dispersion from given force constants (16 atoms): 2 s on 4 vCPUs (AMD EPYC).", "Together these used 25 vCPU-hours."]}}